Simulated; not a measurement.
{"material": "amorphous Sn₄₁Zn₃₄Ga₂₅ oxide", "nominal_atomic_percent": {"Ga": 9.86, "O": 60.55, "Sn": 16.17, "Zn": 13.41}, "how_its_cells_were_made": "The learned potential PET-MAD-S 1.6 cooled 6 melts of about 100 atoms (starting temperature 3300 to 3800 K) at 73 to 220 K/ps, with its pressure corrected to DFT's, to 45% of their starting temperature, and then to 300 K in a few ps. VASP, in r²SCAN+rVV10 without spin, then relaxed each glass's atoms and volume at 0 K. Springs kept the hot anions from pairing. So fast a quench leaves more disorder than a real glass has, and the composition may really crystallise or unmix.", "cell": "Number 6 of 6. One cell's values scatter about the glass's.", "atoms_in_the_cell": {"Ga": 10, "O": 61, "Sn": 16, "Zn": 14}, "structure": {"method": "A learned potential's quench, last relaxed in r²SCAN+rVV10 by our DFT code.", "cubic_cell_side_angstrom": 10.728, "positions_angstrom": {"Ga": [[10.09, 4.15, 7.58], [9.74, 1.56, 0.69], [5.76, 1.21, 5.23], [8.41, 2.66, 5.39], [0.49, 8.36, 3.11], [3.15, 0.27, 6.53], [10.54, 3.64, 3.12], [1.5, 5.88, 8.8], [2.23, 0.5, 3.06], [2.23, 8.64, 1.03]], "O": [[10.07, 10.02, 7.94], [7.59, 1.0, 5.72], [2.95, 6.88, 9.54], [1.69, 4.26, 3.0], [6.08, 3.08, 8.97], [8.69, 9.06, 0.08], [7.57, 3.83, 6.43], [1.33, 7.23, 1.88], [2.21, 5.82, 5.52], [1.37, 9.79, 2.29], [6.86, 5.09, 2.58], [8.72, 7.73, 8.62], [10.25, 10.58, 5.34], [7.07, 9.85, 3.76], [4.87, 10.39, 5.75], [0.2, 5.82, 10.07], [5.89, 2.05, 3.6], [1.58, 1.31, 7.39], [4.05, 7.82, 7.33], [4.72, 7.77, 4.54], [3.96, 10.52, 8.19], [2.41, 2.99, 5.64], [7.48, 6.55, 4.79], [0.85, 8.65, 10.27], [10.04, 2.76, 6.28], [3.12, 9.72, 10.43], [2.79, 4.47, 0.28], [8.93, 0.96, 9.66], [10.04, 5.45, 3.61], [9.03, 0.52, 2.01], [4.05, 10.55, 3.09], [2.09, 9.5, 6.95], [2.83, 1.57, 1.66], [8.68, 3.06, 3.62], [1.18, 4.3, 7.99], [4.13, 4.66, 8.25], [0.55, 1.93, 3.57], [4.11, 8.05, 1.5], [6.07, 10.23, 1.33], [5.44, 5.58, 10.5], [10.57, 3.28, 1.29], [8.93, 6.25, 0.95], [6.42, 5.98, 7.55], [4.89, 4.61, 5.37], [4.97, 2.12, 6.66], [9.16, 3.84, 9.07], [5.44, 2.81, 1.1], [5.72, 8.29, 9.27], [3.53, 2.2, 9.42], [9.33, 8.15, 5.7], [2.23, 0.36, 4.91], [4.1, 5.46, 2.94], [1.1, 8.03, 4.8], [8.18, 2.88, 0.7], [9.37, 8.34, 2.89], [6.78, 7.75, 2.21], [9.76, 5.69, 6.65], [6.63, 10.69, 8.49], [0.99, 7.44, 7.79], [7.2, 8.82, 6.66], [0.67, 1.29, 10.5]], "Sn": [[7.98, 9.62, 1.89], [0.26, 8.92, 6.46], [8.1, 6.83, 6.74], [2.37, 8.69, 8.77], [8.39, 6.45, 2.94], [4.87, 6.52, 8.8], [3.1, 4.42, 4.45], [7.08, 3.13, 2.33], [9.9, 7.46, 10.34], [4.53, 3.76, 10.29], [8.33, 9.89, 5.28], [8.35, 9.82, 8.97], [5.44, 9.33, 7.45], [5.74, 4.0, 7.08], [0.8, 1.65, 5.49], [5.2, 8.96, 3.06]], "Zn": [[5.41, 6.24, 1.58], [9.57, 4.53, 0.12], [5.16, 1.35, 8.56], [0.13, 0.91, 8.73], [3.07, 7.53, 5.51], [4.85, 1.2, 2.0], [2.63, 3.07, 7.69], [0.34, 6.04, 5.18], [5.05, 9.17, 0.09], [1.77, 3.11, 1.17], [7.81, 2.56, 9.49], [5.67, 6.03, 4.34], [2.47, 5.7, 1.8], [2.55, 0.89, 10.52]]}}, "density": {"method": "The volume that VASP's r²SCAN+rVV10 gave after the learned potential's quench.", "known_error": "It was 4% from the measured density (root mean square) in 45 oxide glasses and dense films.", "g_per_cm3": 6.04}, "thermal_conductivity": {"method": "Calculated by the harmonic theory of Allen and Feldman, in r²SCAN+rVV10 without spin, by our plane-wave PAW DFT code. That relaxed the cell's atoms again at its volume, to 0.003 eV/Å, and found its force constants by perturbation theory, at 500 eV and Γ. They were interpolated to 4×4×4 wavevectors, with the long-ranged forces of the Born charges. A mode's diffusivity sums its couplings to the others by the heat flux, and we gave that sum's delta function a Gaussian's standard deviation of 1 meV, which is four spacings of the lower half of the modes. The modes have Bose–Einstein statistics, and the structure is frozen at every temperature. Anharmonicity, the long free paths of sound waves, any electrons' heat and a film's interfaces are left out.", "known_error": "It usually reads low, and it failed its check on films. For about 55 bulk oxide glasses at room temperature, it gave a median 0.8 of the measured value, and 0.65 to 1.1 for eight in ten. About a quarter of those were measured as diffusivities, which we multiplied by our own heat capacities. For 19 oxide and nitride films the median was 0.8 too, but that range was 0.5 to 1.6, and it predicted the changes between one laboratory's films no better than assuming none. In–Zn and In–Ga–Zn oxides read 0.45 to 0.75, and no oxide of Hf or Zr could be checked. Other temperatures are nearly unchecked, and the cold values can be much lower still, as Si₃N₄'s was at 100 K.", "at_300_k_w_per_m_k": 0.823, "along_x_y_and_z_at_300_k_w_per_m_k": [0.861, 0.828, 0.78], "by_temperature_w_per_m_k": {"100 K": 0.456, "150 K": 0.603, "200 K": 0.704, "250 K": 0.774, "300 K": 0.823, "400 K": 0.883, "500 K": 0.916, "600 K": 0.936}}, "dielectric_response": {"method": "Perturbation theory in r²SCAN+rVV10 by our DFT code, on a shifted 2×2×2 mesh, with the ions' part from the harmonic modes at Γ. One soft mode can dominate that part in a cell.", "known_error": "These weren't themselves checked against measurements. In 356 oxide cells both constants were a median 2% above those of a method in VASP, whose static constant erred by about 25% against measured oxides. That one was 1.6 to 1.8 times too high for five of nine films with much La or Zr, and only 0.4 to 0.6 of the four highest measured constants, those of Nb₂O₅, SrTa₂O₆, LaLuO₃ and a bismuth borate.", "electronic_dielectric_constant": 4.13, "static_dielectric_constant": 13.4, "mean_born_charges_e": {"Ga": 3.05, "O": -2.05, "Sn": 4.01, "Zn": 2.19}}, "notes_on_the_results": {"remarks": ["1 of the 6 melts showed Bragg peaks at first, and ended amorphous only when cooled again, faster."]}, "run_times": ["r²SCAN+rVV10 relaxation, perturbation theory with a field and Allen–Feldman sums in our DFT code (101 atoms): 516 s on 16 vCPUs (AMD EPYC)."]}